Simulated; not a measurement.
{"material": "amorphous Al₀.₉Hf₀.₁O₁.₅₅ on Si₃Ge", "family": "amorphous insulators on silicon, germanium and other cubic channels", "design": {"channel": "Si3Ge", "host": "Al", "guest": "Hf", "share": 0.1, "nitrogen": 0}, "what": "one cell of amorphous Al₀.₉Hf₀.₁O₁.₅₅", "formula": "Al42Hf5O73", "method": "Quenched from the melt with the learned potential PET-MAD, which also gave the vibrations, and relaxed with its cell in r²SCAN (our DFT code). The gap with vibrations is from one snapshot, so its difference from the gap at rest is noisy. A gap is at Γ. It passes over one filled level for every 20 anions, and up to as many empty ones that are spread over fewer than ten atoms. Our DFT code is version 0.2.0, and VASP is version 6.6.1, in our patched build r10. PET-MAD gives forces in two ways, as the gradient of its energy and by a quicker direct prediction, which needn't agree with it. This cell was quenched with the gradient, and the glasses in the method's own check against measurements with the direct forces. The optical permittivity is from r²SCAN in VASP.", "check_against_measurements": {"summary": "This method failed its check, against internal photoemission from one group on 12 channels and photoemission from seven groups on silicon. Between channels, a change in the insulator's conduction edge over the channel's valence edge was 0.68 eV off (root mean square), where 0.5 was allowed and predicting no change gives 0.70. A change of insulator was 0.69 eV off for electrons, against 0.64, and 0.87 for holes, against 0.92. Without silica, both were about twice as far off as predicting no change. Against internal photoemission, the conduction edges of insulators other than silica lay 0.5 eV too low on silicon, on average, and 0.5 eV too high on germanium. Barriers for holes were 0.7 eV too high on average, and Al₂O₃'s and HfO₂'s on silicon 0.9 to 2.3 eV too high. Nine of the alloy channels weren't compared, SiGe among them. The channel's gap, which the barrier for electrons subtracts, is unchecked, as are the density, the permittivity and the bonds.", "properties": {}}, "caveats": ["By our own rule, a cell is partly crystallised if its cations' strongest Bragg peak is over half a perfect crystal's. Glassy ones have 0.15 to 0.4 of it, and some lie between.", "The hybrid's gaps of these glasses can miss those of real films by about 2 eV either way. Silica's is 9.9 eV against a measured 8.9 (Afanas'ev and Stesmans, 2000)."], "quench_ps": 13.8, "partly_crystallised": false, "density_g_cm3": 3.679, "optical_permittivity_zz": 2.751, "gap_ev": {"r2scan": 4.307, "hse06": 5.371, "dielectric_dependent_pbe0": 7.237, "dielectric_dependent_pbe0_with_vibrations": 6.992}, "cations": {"Al": {"anions_around": 4.429, "median_bond_angstrom": 1.802}, "Hf": {"anions_around": 6.4, "median_bond_angstrom": 2.13}}, "largest_force_left_ev_angstrom": 0.02, "structure_from_learned_potential": {"lattice_angstrom": [[11.374, 0.0, 0.0], [0.0, 11.374, 0.0], [0.0, 0.0, 11.374]], "sites_fractional": [["O", 0.7171, 0.5871, 0.2541], ["O", 0.3886, 0.0533, 0.5545], ["O", 0.1245, 0.6569, 0.3592], ["O", 0.7217, 0.9079, 0.8789], ["Al", 0.6579, 0.284, 0.4162], ["O", 0.04, 0.5561, 0.7293], ["Al", 0.5877, 0.5595, 0.8088], ["O", 0.7549, 0.52, 0.5763], ["Al", 0.5145, 0.2555, 0.2277], ["O", 0.111, 0.2997, 0.3082], ["O", 0.2746, 0.4483, 0.4402], ["O", 0.7701, 0.1799, 0.3953], ["Al", 0.6598, 0.0416, 0.8185], ["O", 0.1828, 0.1175, 0.1771], ["Al", 0.4879, 0.0616, 0.4258], ["O", 0.3406, 0.6367, 0.0397], ["Al", 0.7691, 0.4367, 0.2068], ["Al", 0.0941, 0.0268, 0.2597], ["Al", 0.2405, 0.811, 0.7786], ["Al", 0.4034, 0.8136, 0.2919], ["Al", 0.5771, 0.8411, 0.868], ["O", 0.3013, 0.1229, 0.7589], ["Al", 0.8781, 0.7841, 0.5127], ["Al", 0.164, 0.3442, 0.4433], ["O", 0.1912, 0.4896, 0.9224], ["Al", 0.3918, 0.999, 0.7027], ["Al", 0.0678, 0.904, 0.9294], ["O", 0.8639, 0.6654, 0.8933], ["Al", 0.0407, 0.7734, 0.1218], ["O", 0.2001, 0.2176, 0.5314], ["O", 0.5305, 0.2057, 0.3789], ["Al", 0.9881, 0.3322, 0.2143], ["O", 0.9641, 0.4468, 0.9261], ["O", 0.7303, 0.0417, 0.1731], ["O", 0.6198, 0.0112, 0.5083], ["O", 0.3056, 0.6421, 0.5433], ["Al", 0.7678, 0.7328, 0.2256], ["Al", 0.3546, 0.5538, 0.1655], ["O", 0.5131, 0.9278, 0.3394], ["O", 0.324, 0.5018, 0.7435], ["O", 0.0201, 0.8473, 0.4728], ["O", 0.3313, 0.7112, 0.8445], ["Al", 0.7399, 0.3924, 0.6678], ["Al", 0.2625, 0.0879, 0.4656], ["O", 0.951, 0.0593, 0.3083], ["O", 0.5396, 0.2972, 0.0739], ["O", 0.8526, 0.2694, 0.1921], ["O", 0.8457, 0.9473, 0.5215], ["O", 0.1237, 0.3093, 0.732], ["O", 0.5304, 0.742, 0.2297], ["O", 0.5058, 0.091, 0.1592], ["Al", 0.1358, 0.8164, 0.3777], ["Hf", 0.341, 0.8125, 0.0158], ["O", 0.8911, 0.3642, 0.6761], ["O", 0.1355, 0.0189, 0.4165], ["O", 0.6499, 0.3584, 0.279], ["O", 0.0393, 0.3961, 0.5169], ["O", 0.1006, 0.873, 0.2364], ["O", 0.5842, 0.136, 0.9022], ["Hf", 0.609, 0.9218, 0.1717], ["Al", 0.8205, 0.1301, 0.2563], ["Al", 0.0065, 0.2765, 0.6211], ["Hf", 0.9311, 0.5355, 0.5773], ["O", 0.5441, 0.5506, 0.4312], ["Al", 0.6303, 0.6254, 0.539], ["O", 0.0834, 0.3337, 0.0935], ["Al", 0.2651, 0.2507, 0.676], ["O", 0.5484, 0.5576, 0.6601], ["O", 0.5299, 0.951, 0.7618], ["O", 0.5128, 0.7742, 0.5146], ["O", 0.1611, 0.8219, 0.0243], ["O", 0.9228, 0.4694, 0.2499], ["O", 0.0708, 0.6143, 0.1299], ["O", 0.2464, 0.4489, 0.1602], ["Hf", 0.3965, 0.4846, 0.5942], ["O", 0.3427, 0.1219, 0.0102], ["Al", 0.4951, 0.1598, 0.0152], ["Al", 0.8045, 0.8022, 0.9612], ["Al", 0.5621, 0.5966, 0.2836], ["Al", 0.8237, 0.5058, 0.9234], ["O", 0.5015, 0.5065, 0.1685], ["O", 0.7232, 0.7495, 0.5124], ["O", 0.7219, 0.7904, 0.0894], ["Al", 0.3414, 0.0811, 0.1841], ["Al", 0.629, 0.8621, 0.4457], ["O", 0.6783, 0.2897, 0.57], ["Al", 0.1225, 0.4845, 0.0621], ["O", 0.0844, 0.804, 0.8021], ["Al", 0.0804, 0.4371, 0.8226], ["O", 0.6174, 0.6996, 0.8485], ["O", 0.9598, 0.1409, 0.5604], ["O", 0.2914, 0.8303, 0.4074], ["Al", 0.9768, 0.6897, 0.7811], ["Al", 0.983, 0.0082, 0.4666], ["O", 0.3482, 0.0753, 0.343], ["Al", 0.2485, 0.0735, 0.8992], ["O", 0.4907, 0.4987, 0.9161], ["O", 0.7562, 0.1098, 0.7285], ["Hf", 0.7665, 0.0998, 0.5613], ["O", 0.7155, 0.4638, 0.8104], ["O", 0.9184, 0.631, 0.4331], ["O", 0.9457, 0.852, 0.0077], ["O", 0.9197, 0.7321, 0.2208], ["Al", 0.9882, 0.6094, 0.2875], ["O", 0.7158, 0.8489, 0.3118], ["O", 0.0999, 0.0485, 0.9084], ["O", 0.3483, 0.903, 0.1716], ["Al", 0.3328, 0.5598, 0.8876], ["O", 0.3589, 0.2527, 0.2102], ["Al", 0.5684, 0.4434, 0.0411], ["Al", 0.2579, 0.5969, 0.4029], ["O", 0.3894, 0.3164, 0.6219], ["O", 0.306, 0.8692, 0.6532], ["O", 0.3493, 0.6452, 0.2893], ["Al", 0.3641, 0.7833, 0.539], ["O", 0.5106, 0.8738, 0.0042], ["O", 0.9093, 0.7089, 0.6467], ["O", 0.7289, 0.468, 0.0493], ["O", 0.2999, 0.9267, 0.8697], ["Al", 0.2127, 0.2879, 0.1815]]}, "structure_after_r2scan": {"lattice_angstrom": [[11.455, 0.025, -0.181], [0.025, 10.928, -0.126], [-0.181, -0.126, 11.518]], "sites_fractional": [["O", 0.7202, 0.5855, 0.2557], ["O", 0.3905, 0.0476, 0.5553], ["O", 0.1245, 0.6557, 0.3624], ["O", 0.7193, 0.914, 0.8852], ["Al", 0.6597, 0.2892, 0.4145], ["O", 0.0352, 0.559, 0.7346], ["Al", 0.5859, 0.552, 0.8083], ["O", 0.7548, 0.5231, 0.5816], ["Al", 0.5138, 0.2597, 0.2275], ["O", 0.1105, 0.2978, 0.3068], ["O", 0.2795, 0.4422, 0.4315], ["O", 0.7715, 0.1812, 0.3941], ["Al", 0.6593, 0.0483, 0.8166], ["O", 0.1846, 0.1156, 0.1756], ["Al", 0.4857, 0.0674, 0.4308], ["O", 0.3443, 0.6322, 0.032], ["Al", 0.7719, 0.4313, 0.2041], ["Al", 0.0971, 0.0322, 0.2623], ["Al", 0.2341, 0.8082, 0.7748], ["Al", 0.4014, 0.8093, 0.2938], ["Al", 0.5757, 0.8448, 0.8729], ["O", 0.3102, 0.1369, 0.7628], ["Al", 0.8778, 0.7856, 0.5092], ["Al", 0.162, 0.3448, 0.4429], ["O", 0.1898, 0.4775, 0.9199], ["Al", 0.3922, 0.0053, 0.7038], ["Al", 0.068, 0.9136, 0.9337], ["O", 0.861, 0.6722, 0.8933], ["Al", 0.0416, 0.7771, 0.1234], ["O", 0.1977, 0.2256, 0.5415], ["O", 0.5316, 0.2108, 0.377], ["Al", 0.9872, 0.3278, 0.2117], ["O", 0.966, 0.4519, 0.9325], ["O", 0.7255, 0.0393, 0.1702], ["O", 0.6202, 0.017, 0.512], ["O", 0.3121, 0.6357, 0.5452], ["Al", 0.7706, 0.7349, 0.2271], ["Al", 0.3527, 0.5523, 0.1595], ["O", 0.5099, 0.9279, 0.3447], ["O", 0.3207, 0.4483, 0.7343], ["O", 0.0227, 0.8485, 0.4758], ["O", 0.3164, 0.6921, 0.8308], ["Al", 0.7468, 0.391, 0.6697], ["Al", 0.2642, 0.0942, 0.4723], ["O", 0.9532, 0.0621, 0.3052], ["O", 0.5417, 0.2938, 0.0771], ["O", 0.848, 0.2692, 0.1901], ["O", 0.844, 0.9494, 0.5087], ["O", 0.1229, 0.3074, 0.7364], ["O", 0.5298, 0.7362, 0.2354], ["O", 0.5035, 0.0887, 0.1627], ["Al", 0.1382, 0.823, 0.3832], ["Hf", 0.3371, 0.8122, 0.0132], ["O", 0.8978, 0.3629, 0.6727], ["O", 0.1374, 0.021, 0.4175], ["O", 0.6511, 0.3614, 0.2778], ["O", 0.0425, 0.4021, 0.5173], ["O", 0.1064, 0.8728, 0.24], ["O", 0.5801, 0.1413, 0.9014], ["Hf", 0.6018, 0.9185, 0.1754], ["Al", 0.8173, 0.1277, 0.2564], ["Al", 0.0191, 0.2759, 0.619], ["Hf", 0.93, 0.5381, 0.5788], ["O", 0.5449, 0.5391, 0.4324], ["Al", 0.6268, 0.6287, 0.5433], ["O", 0.0771, 0.326, 0.0933], ["Al", 0.2804, 0.2828, 0.6897], ["O", 0.5466, 0.5528, 0.6602], ["O", 0.5288, 0.9515, 0.7625], ["O", 0.516, 0.7705, 0.5201], ["O", 0.1606, 0.8263, 0.0271], ["O", 0.9244, 0.4704, 0.2483], ["O", 0.0674, 0.6156, 0.1256], ["O", 0.2409, 0.4493, 0.1521], ["Hf", 0.4084, 0.4697, 0.5755], ["O", 0.3436, 0.1217, 0.0118], ["Al", 0.4955, 0.1527, 0.0164], ["Al", 0.8053, 0.8113, 0.9694], ["Al", 0.5682, 0.5863, 0.2851], ["Al", 0.8228, 0.5088, 0.9269], ["O", 0.4993, 0.5029, 0.1658], ["O", 0.723, 0.7493, 0.5108], ["O", 0.7213, 0.7876, 0.0905], ["Al", 0.3418, 0.0819, 0.1886], ["Al", 0.6289, 0.8636, 0.4458], ["O", 0.6804, 0.2902, 0.5677], ["Al", 0.1125, 0.4805, 0.0538], ["O", 0.0802, 0.8115, 0.8056], ["Al", 0.0718, 0.4334, 0.8229], ["O", 0.6114, 0.6968, 0.8528], ["O", 0.9612, 0.1402, 0.5592], ["O", 0.2944, 0.827, 0.4114], ["Al", 0.9704, 0.6974, 0.7833], ["Al", 0.9824, 0.0107, 0.462], ["O", 0.3444, 0.082, 0.3485], ["Al", 0.2509, 0.0813, 0.8951], ["O", 0.4888, 0.4869, 0.9087], ["O", 0.7559, 0.1139, 0.7289], ["Hf", 0.7689, 0.1058, 0.5626], ["O", 0.7186, 0.4599, 0.8108], ["O", 0.9166, 0.6328, 0.4333], ["O", 0.9472, 0.8641, 0.0134], ["O", 0.921, 0.7389, 0.2229], ["Al", 0.9877, 0.6127, 0.2917], ["O", 0.7136, 0.8515, 0.314], ["O", 0.1039, 0.0601, 0.906], ["O", 0.3504, 0.9002, 0.1724], ["Al", 0.3281, 0.539, 0.8758], ["O", 0.359, 0.2567, 0.2103], ["Al", 0.5679, 0.4424, 0.0386], ["Al", 0.2607, 0.5981, 0.4011], ["O", 0.4044, 0.2983, 0.5979], ["O", 0.3032, 0.8698, 0.6559], ["O", 0.3448, 0.6438, 0.2858], ["Al", 0.3682, 0.7844, 0.5438], ["O", 0.5071, 0.8767, 0.0051], ["O", 0.9094, 0.7177, 0.6462], ["O", 0.7279, 0.4687, 0.0474], ["O", 0.298, 0.9247, 0.869], ["Al", 0.2113, 0.2885, 0.1806]]}, "run_times": ["r²SCAN and HSE06 on the channel's crystal in our DFT code (8 atoms): 120 s on 16 vCPUs (Intel Xeon).", "melt and quench of the insulator on the channel with PET-MAD, 10 runs (239 atoms): 522 to 1,319 s each on 16 vCPUs (AMD EPYC, Intel Xeon).", "r²SCAN relaxation of the stack in our DFT code, 10 runs (239 atoms): 131 to 323 s each on 16 vCPUs (AMD EPYC, Intel Xeon).", "melt, quench and vibrations of the glass with PET-MAD, on its energy's gradient, 6 runs (120 atoms): 5,559 to 5,728 s each on 4 vCPUs (AMD EPYC).", "r²SCAN relaxation of the glass in our DFT code, 6 runs (120 atoms): 136 to 316 s each on 16 vCPUs (AMD EPYC, Intel Xeon).", "levels of the glass in our DFT code, once with HSE06 and twice with dielectric-dependent PBE0, 6 runs (120 atoms): 265 to 451 s each on 16 vCPUs (AMD EPYC, Intel Xeon)."]}